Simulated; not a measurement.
{"formula": "Ga2O3", "crystal": "β-Ga2O3", "space_group": "C2/m", "property": "how much a point defect lowers the lattice thermal conductivity", "of": {"defect": "Fe on Ga's site", "site": "4i (0.3412, 0, 0.1853)", "charge": 1, "unpaired_electrons": 2, "guest's_distance_from_that_site_in_r²SCAN_Å": 0.05, "masses_amu": {"Fe": 55.8, "Ga": 69.7}, "1e20_per_cm3_as_percent_of_the_atoms": 0.11}, "series": ["Defects on Ga's site in β-Ga2O3, at a charge of +1, as scatterers of heat", "Fe on Ga's site in β-Ga2O3, at each charge, as a scatterer of heat", "Fe on Ga's site in different crystals, at a charge of +1, as a scatterer of heat"], "method": {"programs": "VASP 6.6.1 for the forces, phono3py 4.13 for three-phonon scattering and the Boltzmann equation, FourPhonon 1.3 for four-phonon scattering, and our own scripts for the sum over the three lowest branches, isotope scattering (by Tamura's formula), relaxations, force constants and T-matrix", "steps": ["The defect's spin and starting structure were taken from a separate search of ours in VASP, among several structures. By that search's energies in r²SCAN, set against HSE06's band edges, this is its stable charge for Fermi levels from 0.82 to 1.37 eV above the valence-band top, in a gap of 4.2 eV.", "It was relaxed in r²SCAN in supercells of 90 and 160 sites, and from r²SCAN's structure in HSE06 and in PBEsol in 90, each at that method's own lattice constants, in a uniform background charge, with its spin held. Its distances and stretching constants are given for the large supercell in r²SCAN, and for the small one in the other two. ", "In each of those, force constants were calculated for the guest and its first neighbours, and for any far-moved or spin-bearing atoms and their neighbours, by moves of ±0.02 Å, with symmetry used for equivalent atoms. In r²SCAN's small supercell that was done for the nearest 16 atoms, out to about the second neighbours, and every method takes the outer ones' part from there. HSE06 and PBEsol take the change from the small supercell to the large one from r²SCAN. Further out, to about 9 Å, the change in the force constants comes from the defect's strain and the pure crystal's third-order constants.", "Each phonon's rate of scattering is the T-matrix's, which holds to all orders for one defect in an endless crystal (after Mingo and others, 2010). It's averaged over the defect's orientations, multiplied by the concentration, and added to the phonon's other rates. A rate that is given for a frequency is a weighted mean over the phonons within about 12% of it, each scaled to it as the fourth power (or within about 20% and as the square, for the pure crystal's). So near a sharp resonance it can be far from the rate at that very frequency. Mass and bonds interfere, so their separate parts don't add up to the whole. A resonance here is a frequency at which one scattering channel's phase shift rises through an odd multiple of π/2, where that channel scatters as strongly as it can. It may be sharp or very broad, and is counted only if the shift goes on by at least 0.1π before it falls back. The shifts are found with the crystal's spectrum smoothed over about 0.2% of its highest frequency, so a resonance that needs a sharper feature of that spectrum, such as a flat band's edge, isn't counted. In 200 tests on coarser grids of frequencies and wavevectors, 96% gave the same result within 3%. In the others the lowest resonance moved by up to 60%, or was found on only one grid.", "The pure crystal was relaxed in each method, at 0 K and with no thermal expansion. HSE06's was relaxed in r²SCAN with the hybrid's change in the forces and stress added, as found in a supercell of 90 atoms.", "Its harmonic force constants come from moving each atom by ±0.02 Å, in r²SCAN in a supercell of 160 atoms. HSE06's and PBEsol's are those, plus the method's own difference from r²SCAN in 90 atoms. Each supercell has one k-point, away from Γ, and a cutoff of 420 eV. The dipoles' long-range part has VASP's Born charges in PBEsol, and the electronic permittivity in r²SCAN from our DFT code. It's multiplied by 1.05 in HSE06 and 0.91 in PBEsol, as fitted to their distant force constants.", "Its third- and fourth-order constants were fitted to the forces in small, randomly shaken supercells, in r²SCAN and in PBEsol. HSE06 has no fit of its own. It takes r²SCAN's, with the third order multiplied by 0.99, the ratio of the two methods' cubic forces in one shaken supercell.", "The conductivity is the lattice's alone, with three-phonon, four-phonon and natural isotope scattering, and is a mean over directions unless one is named. Relaxation times were summed over a mesh of 2,990 wavevectors, except in the three lowest branches, which our own script summed over 6,000 distinct ones that crowd towards Γ. There the three- and four-phonon rates are interpolated, with the three-phonon ones near Γ calculated on meshes two and four times as fine. For longer waves than were calculated, both are taken to fall as the square of the frequency. What the full solution of the Boltzmann equation adds to the relaxation times' result was taken from a mesh of 126 wavevectors, and the tunnelling between branches was added."], "known_error": "This method missed our pass mark against measurements at 300 K. For 11 impurities that give few free carriers, r²SCAN's added thermal resistivity is typically off by a factor of 1.6, either way, where the mark was 1.5. The worst three are off by 2.5 to 3, and the conductivity itself typically by 22%. Of 21 pairs of their samples that differ clearly, 15 are in the right order. A twelfth impurity gave no result. No oxide is in that check. It's much worse for dopants that give free carriers. For five in Si, 3C-SiC and GaN, the measured added resistivity is typically four times r²SCAN's, and can be far more, probably because the carriers' own scattering is left out. So these values aren't those of a crystal with that many free carriers. The change in the force constants is cut off beyond the nearest atoms, in every method alike. Against r²SCAN's own forces for a frozen sound wave, on ten dopants, that put the bonds' part of the scattering off by about 10% in the middle of the acoustic band, and by a typical factor of 1.5 (2.7 at worst) at the lowest frequencies tested, either way. Against published calculations of 12 defects, r²SCAN's added resistivity is within 40% for nine. For three shallow dopants it's about two to four times smaller than theirs, which we haven't explained."}, "results": {"r²SCAN": {"mean_conductivity_at_300_K_without_free_carriers_W_per_m_K": {"pure": 19.0, "1e17 per cm³": 19.0, "1e18 per cm³": 19.0, "1e19 per cm³": 18.9, "1e20 per cm³": 18.1, "1e21 per cm³": 13.8}, "defects_per_cm3_that_lower_it_by": {"a tenth": 2.2e+20, "half": "over 1e21"}, "with_1e20_defects_per_cm3": {"fall_at_300_K_percent": 5.1, "added_thermal_resistivity_at_300_K_m_K_per_kW": 2.8, "conductivity_at_300_K_with_part_of_the_scattering_W_per_m_K": {"the change of mass alone": 18.9, "the change of the bonds alone": 18.1}, "other_conductivities_W_per_m_K": {"along a, at 300 K": {"pure": 14.1, "with_defects": 13.5}, "along b, at 300 K": {"pure": 24.5, "with_defects": 22.9}, "across a and b, at 300 K": {"pure": 18.6, "with_defects": 17.7}, "at 200 K": {"pure": 32.5, "with_defects": 29.7}, "at 400 K": {"pure": 13.6, "with_defects": 13.1}, "at 600 K": {"pure": 8.71, "with_defects": 8.52}, "with boundaries that limit free paths to 20 nm, at 300 K": {"pure": 6.17, "with_defects": 5.83}, "with boundaries that limit free paths to 100 nm, at 300 K": {"pure": 10.2, "with_defects": 9.54}, "with boundaries that limit free paths to 1000 nm, at 300 K": {"pure": 15.0, "with_defects": 14.1}}, "below_which_half_of_the_heat_is_carried_by_relaxation_times_at_300_K": {"frequency_THz": {"pure": 2.3}, "free_path_nm": {"pure": 79}}, "mean_scattering_rates_of_phonons_at_300_K_per_ns": {"1 THz": {"by_the_defects": 0.081, "by_their_mass_alone": 0.0031, "by_their_bonds_alone": 0.078, "in_the_pure_crystal": 16}, "1.5 THz": {"by_the_defects": 0.45, "by_their_mass_alone": 0.017, "by_their_bonds_alone": 0.43, "in_the_pure_crystal": 36}, "2 THz": {"by_the_defects": 2.0, "by_their_mass_alone": 0.061, "by_their_bonds_alone": 1.9, "in_the_pure_crystal": 63}, "3 THz": {"by_the_defects": 7.3, "by_their_mass_alone": 0.3, "by_their_bonds_alone": 7.0, "in_the_pure_crystal": 130}, "4 THz": {"by_the_defects": 30, "by_their_mass_alone": 2.4, "by_their_bonds_alone": 29, "in_the_pure_crystal": 210}, "6 THz": {"by_the_defects": 43, "by_their_mass_alone": 4.6, "by_their_bonds_alone": 35, "in_the_pure_crystal": 320}}}, "lowest_resonance": {"frequency_THz": 5.1}, "the_guest's_neighbours": [{"to": "1 O", "distance_Å": 1.85, "stretching_constant_eV_per_Å2": 7.7}, {"to": "2 O", "distance_Å": 1.88, "stretching_constant_eV_per_Å2": 7.8}, {"to": "1 O", "distance_Å": 1.9, "stretching_constant_eV_per_Å2": 5.6}, {"to": "2 O", "distance_Å": 1.99, "stretching_constant_eV_per_Å2": 3.3}], "Ga's_neighbours_in_the_pure_crystal": [{"to": "3 O", "distance_Å": 1.95, "stretching_constant_eV_per_Å2": 6.1}, {"to": "1 O", "distance_Å": 2.01, "stretching_constant_eV_per_Å2": 3.3}, {"to": "2 O", "distance_Å": 2.08, "stretching_constant_eV_per_Å2": 1.2}], "principal_stiffnesses_against_moving_that_atom_alone_eV_per_Å2": {"Fe": [25.9, 28.9, 31.0], "Ga in the pure crystal": [13.7, 18.4, 19.8]}}, "HSE06": {"mean_conductivity_at_300_K_without_free_carriers_W_per_m_K": {"pure": 16.4, "1e17 per cm³": 16.4, "1e18 per cm³": 16.4, "1e19 per cm³": 16.3, "1e20 per cm³": 15.7, "1e21 per cm³": 12.2}, "defects_per_cm3_that_lower_it_by": {"a tenth": 2.4e+20, "half": "over 1e21"}, "with_1e20_defects_per_cm3": {"fall_at_300_K_percent": 4.7, "added_thermal_resistivity_at_300_K_m_K_per_kW": 3.0, "conductivity_at_300_K_with_part_of_the_scattering_W_per_m_K": {"the change of mass alone": 16.4, "the change of the bonds alone": 15.7}, "other_conductivities_W_per_m_K": {"along a, at 300 K": {"pure": 12.1, "with_defects": 11.7}, "along b, at 300 K": {"pure": 20.9, "with_defects": 19.7}, "across a and b, at 300 K": {"pure": 16.3, "with_defects": 15.6}, "at 200 K": {"pure": 27.7, "with_defects": 25.5}, "at 400 K": {"pure": 11.8, "with_defects": 11.4}, "at 600 K": {"pure": 7.61, "with_defects": 7.47}, "with boundaries that limit free paths to 20 nm, at 300 K": {"pure": 5.65, "with_defects": 5.37}, "with boundaries that limit free paths to 100 nm, at 300 K": {"pure": 9.04, "with_defects": 8.51}, "with boundaries that limit free paths to 1000 nm, at 300 K": {"pure": 13.1, "with_defects": 12.3}}, "below_which_half_of_the_heat_is_carried_by_relaxation_times_at_300_K": {"frequency_THz": {"pure": 2.2}, "free_path_nm": {"pure": 74}}, "mean_scattering_rates_of_phonons_at_300_K_per_ns": {"1 THz": {"by_the_defects": 0.072, "by_their_mass_alone": 0.0031, "by_their_bonds_alone": 0.069, "in_the_pure_crystal": 21}, "1.5 THz": {"by_the_defects": 0.43, "by_their_mass_alone": 0.016, "by_their_bonds_alone": 0.41, "in_the_pure_crystal": 47}, "2 THz": {"by_the_defects": 2.3, "by_their_mass_alone": 0.062, "by_their_bonds_alone": 2.2, "in_the_pure_crystal": 82}, "3 THz": {"by_the_defects": 8.2, "by_their_mass_alone": 0.32, "by_their_bonds_alone": 7.9, "in_the_pure_crystal": 160}, "4 THz": {"by_the_defects": 35, "by_their_mass_alone": 2.8, "by_their_bonds_alone": 33, "in_the_pure_crystal": 280}, "6 THz": {"by_the_defects": 46, "by_their_mass_alone": 5.0, "by_their_bonds_alone": 37, "in_the_pure_crystal": 380}}}, "lowest_resonance": {"frequency_THz": 5.0}, "the_guest's_neighbours": [{"to": "1 O", "distance_Å": 1.85, "stretching_constant_eV_per_Å2": 7.4}, {"to": "2 O", "distance_Å": 1.88, "stretching_constant_eV_per_Å2": 7.6}, {"to": "1 O", "distance_Å": 1.89, "stretching_constant_eV_per_Å2": 6.1}, {"to": "2 O", "distance_Å": 1.98, "stretching_constant_eV_per_Å2": 3.5}], "Ga's_neighbours_in_the_pure_crystal": [{"to": "2 O", "distance_Å": 1.94, "stretching_constant_eV_per_Å2": 5.8}, {"to": "1 O", "distance_Å": 1.94, "stretching_constant_eV_per_Å2": 5.4}, {"to": "1 O", "distance_Å": 2.01, "stretching_constant_eV_per_Å2": 3.1}, {"to": "2 O", "distance_Å": 2.08, "stretching_constant_eV_per_Å2": 0.8}], "principal_stiffnesses_against_moving_that_atom_alone_eV_per_Å2": {"Fe": [26.9, 30.1, 32.1], "Ga in the pure crystal": [13.3, 17.4, 19.4]}}, "PBEsol": {"mean_conductivity_at_300_K_without_free_carriers_W_per_m_K": {"pure": 17.2, "1e17 per cm³": 17.2, "1e18 per cm³": 17.2, "1e19 per cm³": 17.1, "1e20 per cm³": 16.3, "1e21 per cm³": 12.4}, "defects_per_cm3_that_lower_it_by": {"a tenth": 2.1e+20, "half": "over 1e21"}, "with_1e20_defects_per_cm3": {"fall_at_300_K_percent": 5.2, "added_thermal_resistivity_at_300_K_m_K_per_kW": 3.2, "conductivity_at_300_K_with_part_of_the_scattering_W_per_m_K": {"the change of mass alone": 17.1, "the change of the bonds alone": 16.4}, "other_conductivities_W_per_m_K": {"along a, at 300 K": {"pure": 12.5, "with_defects": 12.0}, "along b, at 300 K": {"pure": 22.4, "with_defects": 21.0}, "across a and b, at 300 K": {"pure": 16.8, "with_defects": 15.9}, "at 200 K": {"pure": 29.1, "with_defects": 26.6}, "at 400 K": {"pure": 12.3, "with_defects": 11.9}, "at 600 K": {"pure": 7.93, "with_defects": 7.75}, "with boundaries that limit free paths to 20 nm, at 300 K": {"pure": 5.83, "with_defects": 5.5}, "with boundaries that limit free paths to 100 nm, at 300 K": {"pure": 9.48, "with_defects": 8.86}, "with boundaries that limit free paths to 1000 nm, at 300 K": {"pure": 13.8, "with_defects": 12.9}}, "below_which_half_of_the_heat_is_carried_by_relaxation_times_at_300_K": {"frequency_THz": {"pure": 2.2}, "free_path_nm": {"pure": 72}}, "mean_scattering_rates_of_phonons_at_300_K_per_ns": {"1 THz": {"by_the_defects": 0.1, "by_their_mass_alone": 0.0036, "by_their_bonds_alone": 0.099, "in_the_pure_crystal": 18}, "1.5 THz": {"by_the_defects": 0.58, "by_their_mass_alone": 0.019, "by_their_bonds_alone": 0.56, "in_the_pure_crystal": 40}, "2 THz": {"by_the_defects": 2.7, "by_their_mass_alone": 0.075, "by_their_bonds_alone": 2.7, "in_the_pure_crystal": 70}, "3 THz": {"by_the_defects": 8.7, "by_their_mass_alone": 0.33, "by_their_bonds_alone": 8.4, "in_the_pure_crystal": 140}, "4 THz": {"by_the_defects": 33, "by_their_mass_alone": 2.7, "by_their_bonds_alone": 31, "in_the_pure_crystal": 230}, "6 THz": {"by_the_defects": 50, "by_their_mass_alone": 3.5, "by_their_bonds_alone": 43, "in_the_pure_crystal": 350}}}, "lowest_resonance": {"frequency_THz": 4.9}, "the_guest's_neighbours": [{"to": "1 O", "distance_Å": 1.85, "stretching_constant_eV_per_Å2": 7.5}, {"to": "2 O", "distance_Å": 1.87, "stretching_constant_eV_per_Å2": 7.9}, {"to": "1 O", "distance_Å": 1.9, "stretching_constant_eV_per_Å2": 5.4}, {"to": "2 O", "distance_Å": 1.98, "stretching_constant_eV_per_Å2": 3.4}], "Ga's_neighbours_in_the_pure_crystal": [{"to": "3 O", "distance_Å": 1.95, "stretching_constant_eV_per_Å2": 5.7}, {"to": "1 O", "distance_Å": 2.02, "stretching_constant_eV_per_Å2": 3.2}, {"to": "2 O", "distance_Å": 2.08, "stretching_constant_eV_per_Å2": 1.2}], "principal_stiffnesses_against_moving_that_atom_alone_eV_per_Å2": {"Fe": [25.3, 28.0, 31.2], "Ga in the pure crystal": [12.6, 16.7, 18.4]}}}, "agreement": "At 300 K, 1e20 of these defects per cm³ lower the mean conductivity by 5.1% in r²SCAN, 4.7% in HSE06 and 5.2% in PBEsol. So the methods agree closely on the added resistivity, whose largest value is 1.13 times the smallest. Beside that of the Ga that it replaces, the guest's mean stiffness is 65% higher in r²SCAN, 78% higher in HSE06 and 77% higher in PBEsol. In every method the change of the bonds alone scatters more than that of mass. The lowest resonance is at 5.1 THz in r²SCAN, 5.0 THz in HSE06 and 4.9 THz in PBEsol.", "structure": {"host": {"cell_in_Å": {"r²SCAN": {"a": 12.276, "b": 3.047, "c": 5.822, "β": 103.8}, "HSE06": {"a": 12.285, "b": 3.042, "c": 5.807, "β": 103.736}, "PBEsol": {"a": 12.273, "b": 3.049, "c": 5.811, "β": 103.733}}, "sites_in_r²SCAN": [["Ga", "4i", 0.0907, 0.0, 0.295], ["Ga", "4i", 0.3412, 0.0, 0.1853], ["O", "4i", 0.1647, 0.0, 0.6094], ["O", "4i", 0.1733, 0.0, 0.0629], ["O", "4i", 0.4963, 0.0, 0.7561]], "starting_structure": "a measured one from the Crystallography Open Database"}, "the_guest's_place_in_r²SCAN_as_fractions_of_the_cell": [0.341, 0.0, 0.177], "nearby_atoms_in_r²SCAN_in_Å_from_the_guest_with_x_along_a_and_y_in_the_plane_of_a_and_b": [["Fe", 0.0, 0.0, 0.0], ["O", 1.82, 0.0, 0.35], ["O", -0.32, -1.44, 1.16], ["O", -0.32, 1.44, 1.16], ["O", -1.81, 0.0, -0.58], ["O", 0.17, -1.48, -1.32], ["O", 0.17, 1.48, -1.32], ["Ga", -0.01, 3.06, 0.04], ["Ga", -0.01, -3.06, 0.04], ["Ga", -1.73, -1.54, -2.06], ["Ga", -1.73, 1.54, -2.06], ["Ga", -3.23, 0.0, 0.7], ["Ga", 2.89, -1.53, 0.66], ["Ga", 2.89, 1.53, 0.66], ["Ga", 0.1, -1.5, 2.99], ["Ga", 0.1, 1.5, 2.99]]}, "notes": {"on all the methods": ["These values are for this defect alone, spread at random, with no clusters or precipitates. The higher concentrations may be far more than the crystal can dissolve.", "A charged defect comes with free carriers or with other defects that balance its charge, and their own scattering is left out, as is any heat that carriers conduct. For a shallow dopant, the free carriers can scatter more than the dopant does.", "The charge's pull on the ions is included only within the supercell. In 16 tests in r²SCAN, carrying it on to 11 Å by Coulomb's law typically raised the added resistivity by about 10% (from −4 to +21%), so it's probably a little low here, unless other charges screen that pull. The rates at the lowest frequencies typically rose by half, and at most nearly threefold, while some others fell. In 56 more tests it moved the lowest resonance by over 10% in about a tenth, and at most by a factor of two.", "Scattering by the defect's spin, or by its hopping between equivalent distortions, is left out.", "Spin–orbit coupling is left out.", "In r²SCAN, the added resistivity at 1e20 per cm³ changes by 3.1% without the finest mesh of wavevectors, by relaxation times, and by 19% if the second neighbours' own force constants come from the strain alone. So the change in the bonds reaches far, and some of it probably lies beyond the atoms that were moved.", "One of the pure crystal's shear moduli can be found from its long waves in two ways, which elasticity requires to agree. As speeds of sound, they differ by 8% in r²SCAN, probably from errors in the supercell's most distant force constants. ", "The pure crystal's own force constants and scattering rates were calculated once beforehand, in 1,291 core-hours, which the runs below leave out.", "VASP prints its BRMIX warning once in a charged cell's first, rough run, since that starts from neutral atoms' density. That one is harmless."], "on PBEsol": ["Its highest filled level lies only 0.24 eV below the lowest empty one of that spin. The force constants are sensitive to that gap, and phonons may also scatter by exciting the electrons, which is left out."]}, "run_times": ["r²SCAN relaxation in VASP, 3 runs (90 to 160 atoms): 581 to 5,854 s each on 32 vCPUs (AMD EPYC, Intel Xeon).", "r²SCAN force constants in VASP, 10 runs (90 to 160 atoms): 2,147 to 17,759 s each on 32 vCPUs (AMD EPYC, Intel Xeon).", "the change in the force constants, and the supercell's stability, 4 runs: 1 to 2 s each on 4 vCPUs (AMD EPYC, Intel Xeon).", "the T-matrix, and the Boltzmann equation in phono3py, 3 runs: 105 to 144 s each on 16 vCPUs (AMD EPYC, Intel Xeon).", "the scattering's phase shifts, for any resonances, 3 runs: 59 to 69 s each on 16 vCPUs (AMD EPYC, Intel Xeon).", "HSE06 relaxation in VASP (90 atoms): 15,682 s on 32 vCPUs (AMD EPYC).", "HSE06 single point, with the orbitals' phases, in VASP (90 atoms): 9,310 s on 32 vCPUs (Intel Xeon).", "HSE06 force constants in VASP, 5 runs (90 atoms): 22,875 to 34,685 s each on 32 vCPUs (AMD EPYC).", "PBEsol relaxation in VASP (90 atoms): 929 s on 16 vCPUs (AMD EPYC).", "PBEsol force constants in VASP, 2 runs (90 atoms): 2,769 to 4,962 s each on 16 vCPUs (AMD EPYC)."]}